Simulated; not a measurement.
{"property": "core-level binding energies and their shifts (XPS)", "surface": "hydroxylated α-Al₂O₃(0001), with 15.3 bridging OH per nm²", "species": "What this step leaves on the surface.", "step": "Later ligand exchange, on hydroxylated α-Al₂O₃(0001), with 15.3 bridging OH per nm²: first InMe₃ binds at O–H and loses Me as CH₄; and in this step the grafted group loses Me as CH₄ to another O–H", "equation": "O–H* + O–InMe₂* → (O)₂InMe* + CH₄", "notation": "A star marks what is bound to the surface. The atoms before a grafted atom count the surface's hydrogens that its ligands have taken, and it may be bonded to more. Me is methyl.", "molecules": ["InMe₃, trimethylindium (TMIn)", "CH₄, methane"], "structure_from": "r²SCAN+rVV10 in our DFT code relaxed it, after a search with a learned potential. In that functional the step's energy is -0.45 eV, where a negative one is downhill. That doesn't show that the step occurs, and the product may have lower forms.", "series": ["Core levels after a step on several surfaces: first InMe₃ binds at X–H and loses Me as CH₄; and in this step the grafted group loses Me as CH₄ to another X–H, changing the surface", "Core levels after a step on hydroxylated α-Al₂O₃(0001), with 15.3 bridging OH per nm²: first MMe₃ binds at O–H and loses Me as CH₄; and in this step the grafted group loses Me as CH₄ to another O–H, changing the central atom M", "Core levels after a step on hydroxylated α-Al₂O₃(0001), with 15.3 bridging OH per nm²: InMe₃ loses one Me after another, the first as it arrives from the gas, changing the number of ligands already lost"], "slab": "The slab was cut from the bulk crystal, with 4 Al–O₃–Al layers, of which the lowest is held. Each outer Al was replaced by three H. Its back is bare and relaxed. Here its cell has 49 Al, 84 O, 22 H, In and C in all, on 1.37 nm², which makes 0.73 of the added species per nm².", "definition": "A binding energy is the energy that takes one electron out of that atom's core shell, with the other electrons relaxed and the nuclei held, as in the main line of an X-ray photoelectron spectrum (XPS). It counts from the clean face's vacuum level, with the substrate's own lines held where they are on the clean face, as spectra are aligned in practice. A measured spectrum counts from the sample's Fermi level, and so lies several eV lower, so it's the distances between the lines here, the substrate's included, that compare with one. A shift is this line less the other, so that a positive one is a higher binding energy. Its initial-state part is the change in the depth of the shell's Kohn–Sham level without a hole, and its final-state part is the rest, which is negative where the hole is better screened. Satellites, multiplets and vibrations are left out.", "method": "Plane-wave PAW DFT in VASP 6.6.1, in r²SCAN, HSE06 and PBEsol, all on that one structure, with a cutoff of 450 eV, real-space projectors, Gaussian smearing of 0.05 eV, the Γ point, and the Coulomb kernel cut off across the vacuum. The PAW files are Al_GW, O, H, In_d and C. Each energy is the difference of two self-consistent total energies, with and without the hole (ΔSCF). The hole is spherical and has no spin, and the rest of the core is frozen. The runs have no spin. The electron leaves the slab. Our own classical correction turns the thin slab, with a hole in every cell, into a thick solid with one hole. It treats the hole as a charge in a layered dielectric (after Komsa and Pasquarello, Phys. Rev. Lett. 110, 095505, 2013), whose permittivity is the slab's own answer to a field in r²SCAN. With a hole the bands' fillings are held, with few or no empty bands, so VASP's warnings of too few bands and of their order are expected. The energy is minimised until a step gains under 3 meV, or for at most 16 steps (twice, if those still gain over 30), in PBEsol from the ground state's orbitals, and then in each other functional from the last one's. That aims at the state which grows out of the ground state, though where the hole pulls an empty level down, electrons can drift into it. Charges are Bader's, from critic2, and count the hole's own. They're only a rough guide to a shift, since a hole makes its atom's basin swell, and the border between two atoms of one element moves easily. So a species' gain of Bader electrons overstates what the hole draws from the slab, most of all where its atom is bonded to the surface. A bond here is a distance within about 0.4 Å of the sum of two covalent radii.", "scale": "The calculation gives only differences, so each functional is made to match one measured line of each element, which no shift depends on: In 3d5/2 at 443.9 eV from the Fermi level in indium (as given by the X-Ray Data Booklet), with HSE06 made to match r²SCAN on InMe3 gas instead; C 1s at 290.84 eV in CH4 gas (as given by Wang and Chong, 2025); O 1s at 539.9 eV in H2O gas (as given by Ozaki et al., 2016); Al 2p3/2 at 72.7 eV from the Fermi level in aluminium (as given by Preobrajenski et al., 2021), with HSE06 made to match r²SCAN on AlCl3 gas instead. ", "known_errors": "Our lab check was on OH, water and small molecules on oxides, half of them on TiO₂. r²SCAN missed 14 measured shifts between two lines of one element in one sample by 0.30 eV on average, or 11% of their mean size (HSE06 by 0.31 eV and PBEsol by 0.29 eV), and by 1.1 at most, and had the right sign in 14 of the 14 of 0.2 eV or more. It missed 4 distances between lines of unlike elements by 0.34 eV on average, or 0.16% (HSE06 by 0.26 eV and PBEsol by 0.53 eV), and by 0.5 at most. That met our own marks. It had no case like this one, with such a species on this sort of substrate, so these values' errors may be larger. The scale of In and Al is set in a metallic crystal, and carries over to other materials less well. On such scales r²SCAN's binding energies of gases were off from measurements by -0.1 to +0.1 eV for Sn, -1.2 to -0.3 eV for Ti, -1.1 to -0.3 eV for Cr, +0.3 to +0.4 eV for Fe and +0.2 to +0.9 eV for Co (at most 0.3%), and no other element was tested. A distance between such a line and another element's has that error too, and shifts between like compounds should be surer. On the molecules by which we chose the PAW files, r²SCAN's shifts differed on average from those of all-electron PySCF, whose whole core relaxes, by 0.04 eV for In (2%; 3 molecules; 0.08 eV in the final-state part alone), 0.05 eV for C (1%; 10 molecules; 0.03 eV in the final-state part alone), 0.03 eV for O (2%; 8 molecules; 0.05 eV in the final-state part alone) and 0.15 eV for Al (6%; 6 molecules; 0.09 eV in the final-state part alone). In tests on a few insulators and semiconductors, a line moved by 0.03 eV on average and 0.16 at most with the holes twice as far apart, at the same coverage (21 holes, in PBEsol); by 0.03 eV on average and 0.10 at most with a thicker slab (9 holes, in PBEsol); by 0.01 eV on average and 0.08 at most with a finer k-mesh (15 holes, in PBEsol); by 0.03 eV on average and 0.13 at most with a cutoff of 600 eV and exact projectors (9 holes, in r²SCAN). Between our thin slabs of one compound, the distance of the substrate's own lines from each other varies by up to about 0.4 eV (0.7 in SrTiO₃). No shift of a surface species from a free molecule was checked against measurements, and such a one also has the error of the face's vacuum level. The lines are for this coverage, and include the field of the species in the other cells. In three PBEsol tests outside metals, a quarter of the coverage moved a line by 0.14 to 0.37 eV, or 14 to 27% of the species' change to the vacuum level. A line also depends on its structure: bonds 0.02 Å shorter moved one molecule's Hf 4f by 0.22 eV.", "substrate": {"about": "Its own lines are of a hole on one atom near the clean slab's middle, which is only 4 Å under its outermost atoms, moved by their initial-state shifts to the mean of that element's atoms there.", "binding_energy_eV": {"Al 2p3/2": {"r²SCAN": 77.52, "HSE06": 77.42, "PBEsol": 77.28}, "O 1s": {"r²SCAN": 534.24, "HSE06": 534.16, "PBEsol": 534.34}}, "standard_deviation_of_those_atoms'_levels_in_r²SCAN_eV": {"Al": 0.13, "O": 0.04}, "electronic_permittivity_in_the_slab's_middle_in_r²SCAN": 3.1, "change_of_the_vacuum_level_from_the_clean_face's_in_r²SCAN_eV": 0.17}, "lines": [{"line": "In 3d5/2", "atom": "In1", "which_is": "In in CH3In, bonded to C, and to 3 O of the surface", "atoms_like_it_with_itself": 1, "bond_lengths_ang": {"C": [2.14], "surface O": [2.01, 2.03, 2.15]}, "height_over_the_clean_face's_outermost_heavy_atom_ang": 1.1, "binding_energy_eV": {"r²SCAN": 448.58, "HSE06": 448.6, "PBEsol": 448.55}, "shifts": [{"from": "free InMe3's In bonded to 3 C", "eV": {"r²SCAN": -1.92, "HSE06": -1.89, "PBEsol": -1.95}, "initial-state_part_in_r²SCAN_eV": -1.09, "final-state_part_in_r²SCAN_eV": -0.83}], "in_r²SCAN": {"bader_charge_without_and_with_the_hole_e": [1.66, 2.11], "species'_gain_of_bader_electrons_with_the_hole": 0.34, "correction_for_the_hole's_images_already_included_eV": 2.35}}, {"line": "C 1s", "atom": "C2", "which_is": "C in CH3In, bonded to 3 H and In", "atoms_like_it_with_itself": 1, "bond_lengths_ang": {"H": [1.09, 1.09, 1.09], "In": [2.14]}, "height_over_the_clean_face's_outermost_heavy_atom_ang": 3.2, "binding_energy_eV": {"r²SCAN": 288.56, "HSE06": 288.62, "PBEsol": 288.64}, "shifts": [{"from": "free InMe3's C bonded to 3 H and In", "eV": {"r²SCAN": -0.79, "HSE06": -0.77, "PBEsol": -0.83}, "initial-state_part_in_r²SCAN_eV": -0.05, "final-state_part_in_r²SCAN_eV": -0.74}], "in_r²SCAN": {"bader_charge_without_and_with_the_hole_e": [-0.3, -1.17], "species'_gain_of_bader_electrons_with_the_hole": 0.23, "correction_for_the_hole's_images_already_included_eV": 2.58}}, {"line": "O 1s", "atom": "O3", "which_is": "surface O bonded to H and 2 Al, and to In of the species", "atoms_like_it_with_itself": 1, "bond_lengths_ang": {"H": [0.97], "Al": [1.85, 2.04], "species In": [2.15]}, "height_over_the_clean_face's_outermost_heavy_atom_ang": 0.1, "binding_energy_eV": {"r²SCAN": 536.45, "HSE06": 536.4, "PBEsol": 536.42}, "shifts": [{"from": "the substrate's own line", "eV": {"r²SCAN": 2.21, "HSE06": 2.25, "PBEsol": 2.08}, "initial-state_part_in_r²SCAN_eV": 1.67, "final-state_part_in_r²SCAN_eV": 0.54}], "in_r²SCAN": {"bader_charge_without_and_with_the_hole_e": [-1.44, -0.89], "correction_for_the_hole's_images_already_included_eV": 2.22}}, {"line": "O 1s", "atom": "O4", "which_is": "surface O bonded to 2 Al, and to In of the species", "atoms_like_it_with_itself": 2, "bond_lengths_ang": {"Al": [1.77, 1.86], "species In": [2.01]}, "height_over_the_clean_face's_outermost_heavy_atom_ang": 0.0, "binding_energy_eV": {"r²SCAN": 533.59, "HSE06": 533.53, "PBEsol": 533.74}, "shifts": [{"from": "the substrate's own line", "eV": {"r²SCAN": -0.65, "HSE06": -0.63, "PBEsol": -0.6}, "initial-state_part_in_r²SCAN_eV": -0.68, "final-state_part_in_r²SCAN_eV": 0.03}], "in_r²SCAN": {"bader_charge_without_and_with_the_hole_e": [-1.5, -0.87], "range_of_the_like_atoms'_initial-state_shifts_from_this_one_eV": [0.0, 0.05], "correction_for_the_hole's_images_already_included_eV": 2.22}}], "agreement_of_the_functionals": {"shifts_whose_sign_they_agree_on": 4, "shifts_whose_sign_they_disagree_on": 0, "their_mean_span": "0.09 eV, or 6% of the shifts' mean size"}, "clean_face's_top_atoms'_binding_energies_in_r²SCAN_eV": ["O bonded to H and 2 Al, 0.0 Å deep: 535.89", "O bonded to 4 Al, 2.2 Å deep: 534.48"], "structure": {"about": "In Å, with z along the outward normal. The atoms with lines are numbered, and the rest of the species and the slab's nearest atoms follow.", "cell_ang": [[12.576, 0.0, 0.0], [-6.288, 10.891, 0.0], [0.0, 0.0, 21.0]], "atoms": ["In1 0.00 0.00 0.00", "C2 0.24 -0.16 2.12", "O3 1.79 -0.62 -1.00", "O4 -0.20 1.69 -1.08", "H 1.10 0.44 2.44", "H -0.64 0.20 2.64", "H 0.41 -1.20 2.39", "H 2.33 -1.16 -0.40", "Al -1.70 2.05 -1.96", "Al 2.84 0.53 -2.01", "Al 0.97 2.53 -2.25", "O -1.27 -1.15 -1.08", "Al 1.91 -2.13 -2.38", "H 0.94 3.71 -0.24", "O 3.31 -2.63 -1.11", "O 0.77 -2.94 -1.07", "O 0.74 4.05 -1.11", "O -0.59 2.99 -3.24", "O 3.09 -0.97 -3.24", "O 2.40 2.01 -1.07", "O 4.35 0.00 -1.15", "O -1.43 0.58 -3.24", "O 1.42 0.93 -3.21", "H 4.11 -2.07 -1.12", "O -2.16 3.60 -1.09", "H -1.38 4.18 -1.06", "O -2.88 0.92 -1.13", "O 0.33 -1.67 -3.23", "H -2.77 0.76 -0.19", "H 4.51 0.28 -0.25", "H 1.18 -3.76 -0.79"]}, "run_times": ["the ground state of a slab in VASP, in PBEsol and then r²SCAN and then HSE06, with its answer to a field (157 atoms): 1,513 s on 16 vCPUs (AMD EPYC).", "a core hole of a slab in VASP, in PBEsol and then r²SCAN and then HSE06, 4 runs (157 atoms): 751 to 1,485 s each on 16 vCPUs (AMD EPYC)."]}